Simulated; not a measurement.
{"formula": "TlGaCl4", "space_group": "Pnma", "property": "vacancy", "of": {"defect": "Ga vacancy", "charge": 0}, "method": {"name": "r²SCAN+rVV10 supercell, relaxed in a fixed cell", "program": "dft", "known_error": "In 25 pure metals the vacancy's energy was 0.3 eV from the measured one on average and up to 1.1 eV off, and five vacancies other than O's in compounds with a gap were 0.2 to 1.1 eV too low; no alloy or metallic compound was checked, and of magnetic compounds only two oxides, whose O vacancies were 0.3 and 0.9 eV too high."}, "notes": ["Only the neutral defect was calculated, though in a crystal with a gap a charged one may cost less.", "The values leave out spin–orbit coupling.", "The remaining notes are on the crystal's structure and ground state.", "Without spin–orbit coupling, the gap in r²SCAN+rVV10 of a halide of Tl or Pb is typically about 10% too narrow.", "With spin–orbit coupling a gap in r²SCAN+rVV10 is usually too narrow, so it needn't be nearer the real one than the gap without."], "structure": {"cell": {"a": 10.564, "b": 6.959, "c": 9.275}, "sites": [["Tl", "4c", 0.1923, 0.25, 0.2113], ["Ga", "4c", 0.066, 0.25, 0.6869], ["Cl", "4c", 0.2409, 0.25, 0.5625], ["Cl", "4c", 0.3971, 0.25, 0.9471], ["Cl", "8d", 0.0675, -0.0016, 0.8275]], "relaxed_in": "r²SCAN+rVV10", "starting_structure": "a calculated one from the Materials Project"}, "values": {"formation_energy_with_its_atom_put_in_its_element_eV": null, "element_as": null, "change_of_net_moment_muB": null}, "ground_state": {"method": "r²SCAN+rVV10", "program": "dft", "energy_above_hull_meV_per_atom": 0, "magnetic_order": "none"}, "notes_on_the_results": {"notes": ["Its energy isn't settled. Of the 58 atoms over 5.0 Å away, it moves 16 by more than the 0.5 Å that is allowed. The largest such move is Cl's 0.93 Å, so the supercell may be too small for it, or the crystal unstable. The crystal itself has a lower form, into which the defect lets it relax. With the atom put back, the supercell of 72 atoms relaxes to 3 meV per atom under the crystal, or 0.20 eV in all. There Cl has moved furthest, by 0.68 Å, and to within 0.1 Å the space group is P1. In a supercell of 72 atoms that repeats every 11.6 Å, the calculation gave 6.44 eV for the vacancy, against α-Ga (space group Cmce). The vacancy is set against the supercell relaxed without it, which lies 0.20 eV under the undistorted crystal. The cell's net moment changed by 1.00 μB. A lone vacancy's energy in this crystal may be very different, so nothing here counts as a value. A learned potential (PET-OMat) finds the crystal itself ready to distort, as DFT does, so DFT started from the undistorted crystal. There was no general search for other minima, and one may be lower. Seven further starting structures for DFT had a new bond between two of the vacancy's anions, or one anion moved into the empty site. One of the second kind gave the lowest form. Its lead over the other forms may include the crystal's own gain."]}, "run_times": {"this_property": ["The learned potential PET-OMat, relaxations of a supercell with a vacancy (71 atoms, 1 defect position): 2.1 min on 16 vCPUs (AMD EPYC).", "r²SCAN+rVV10 relaxation in a fixed cell, 17 runs (4 k-points): from 43 s (72 atoms, 8 steps) to 2.9 min (71 atoms, 22 steps) on 16 vCPUs (AMD EPYC), summing to 28 min.", "r²SCAN+rVV10 single point, 21 runs: from 17 s (24 atoms, 36 k-points) to 90 s (71 atoms, 12 k-points, spin-polarised) on 16 vCPUs (AMD EPYC), summing to 14 min.", "r²SCAN+rVV10 single point (24 atoms, 12 k-points): 16 s on 4 vCPUs (AMD EPYC).", "Together these used 12 vCPU-hours.", "Its runs, timed or not, include those on the perfect crystal, but not any shared ones behind its element's energy."]}}